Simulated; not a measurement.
{"material": "amorphous SiO₂/largely crystalline HfO₂ with an oxide layer of 75% Pr and 25% Gd", "family": "dipole layers between amorphous silica and largely crystalline hafnia", "design": {"dopant": "Pr", "codopant": "Gd", "share": 25}, "added_cations_1e14_per_cm2": {"Gd": 1.81, "Pr": 5.44}, "method": "Learned potentials made this structure. NEP89 quenched the two films, and PET-MAD relaxed them, and then, with every mass set to 25 u, melted the middle of the stack at 5000 K, held it at 3200 K for 4.5 ps, cooled it to 1400 K in 9 ps and then to 100 K, and relaxed it. r²SCAN in VASP at 420 eV (PAW, Γ point, dipole correction) then relaxed it for up to 12 steps, towards 0.12 eV/Å. Atoms tagged 0 stayed where the potentials put them, and those tagged 2 moved as one body. A threshold shift is the vacuum step of a blank, which is the same stack with a layer of HfO₂, less this stack's. The learned potential is poor for open 4f shells, so it melted Y in place of Gd, and only the DFT relaxation tells the two apart. There Gd is trivalent, with its 4f electrons held in the core, so their levels are left out of the gap. The learned potential is poor for open 4f shells, so it melted La in place of Pr, and only the DFT relaxation tells the two apart. There Pr is trivalent, with its 4f electrons held in the core, so their levels are left out of the gap. Our DFT code has no PAW file of Eu, Gd or Yb with 4f in the core, so VASP calculated these cells. The undoped ones are our DFT code's.", "check_against_measurements": "This method missed its check: for six elements, differences between mean shifts were 0.32 V off, where 0.25 was allowed and predicting no change gives 0.44. That supports a large change's direction, and not its size. The other quantities are unchecked. Measured with Gd alone, in other stacks: about −0.35 V from a cap of unknown dose, though +0.11 V without the gate's silicon overlayer (Caraveo-Frescas et al., Applied Physics Letters, 2012). No measured shift was compared for Pr.", "limits": "There is no silicon channel, gate metal or fixed charge, and the layer was put at the interface by hand. The potentials have no explicit long-range electrostatics. PET-MAD's energies favour large dipoles more than r²SCAN's do, so it probably exaggerates differences between layers. The slab's free faces can set its gap. The melt's height is fixed by an assumed volume for each oxide, which the added thickness mostly repeats.", "note": "This is one small glass. Its step scatters from glass to glass by 0.6 to 1.2 V, depending on the layer, so only the mean of many is a prediction. A state's shares are of its weight inside VASP's PAW spheres, and another division would give other shares.", "caution": "Some of these results are doubtful; see the notes after them.", "zero_of_the_shifts": "The blank only adds HfO₂ to HfO₂, which should shift nothing, yet its vacuum step lies 0.26 ± 0.05 V from that of the stack with no layer, for an unknown cause. So the zero of these shifts is unsure by about that much, and those from the blank were mostly more negative than the measured ones.", "threshold_shift_of_all_cells_V": {"mean": -0.551, "standard_error": 0.065, "cells": 128, "mean_from_the_stack_with_no_layer": -0.287}, "r2SCAN": {"vacuum_step_hafnia_less_silica_eV": -0.658, "slab_gap_eV": 4.28, "highest_filled_state_shares": {"Si": 0.0, "O": 0.91, "Hf": 0.03, "Pr": 0.02, "Gd": 0.04}, "lowest_empty_state_shares": {"Si": 0.0, "O": 0.15, "Hf": 0.83, "Pr": 0.02, "Gd": 0.0}, "threshold_shift_V": -0.303, "largest_force_left_eV_per_angstrom": 0.578, "dopants": {"Gd": {"effective_coordination_number": 4.51, "oxygen_bond_angstrom": 2.24, "share_of_its_oxygens_on_Si": 0.38, "share_of_its_oxygens_on_Hf": 0.38}, "Pr": {"effective_coordination_number": 5.8, "oxygen_bond_angstrom": 2.435, "share_of_its_oxygens_on_Si": 0.27, "share_of_its_oxygens_on_Hf": 0.67}}, "Si_O_Si_bridges": 45, "oxygens_on_one_Si": 6, "O_O_bonds": 0}, "structure_from_the_learned_potentials": {"cell_angstrom": [10.5, 10.5, 29.0], "elements": "Si O Si O O Si Si O Si O O O O Si O Si O O O O Si O Si O O Si Si Si O O O O Si O O Si O O O Si O O O Si O Si O O O O O O O Si Si O O O O O O O Si Si Si O Si O O Si O O Hf Hf Hf Hf Hf O O O Hf Hf O Hf Hf O O O O O O Hf O O O O O O Hf Hf O Hf O O O O O O Hf O O O Hf O Hf O Hf Hf O O O O O Hf O Hf O O O O O Hf Hf O Hf Hf O O O O O O O O O O O O O O O O O Pr Pr Pr O O Gd Gd Pr Pr O Pr", "tags": "11110010100100000000010111100001010100101010001010110011000111111111001122212222211122112112121211111212111212122212112122121212122112212111212211111111111111111111", "positions_angstrom": [[7.091, 4.759, 9.024], [2.834, 1.802, 11.979], [1.43, 0.983, 11.755], [8.493, 8.462, 11.022], [0.617, 8.298, 5.666], [5.634, 7.336, 8.347], [5.342, 4.032, 11.261], [6.863, 6.361, 8.796], [9.972, 7.724, 10.879], [8.092, 10.269, 7.742], [0.619, 5.64, 5.802], [5.14, 8.072, 9.703], [3.835, 1.949, 5.176], [0.667, 4.243, 6.632], [4.625, 6.351, 7.521], [8.202, 0.136, 6.148], [4.425, 3.103, 7.417], [7.179, 9.641, 5.336], [0.771, 4.534, 8.23], [8.822, 2.155, 8.377], [4.677, 1.736, 8.256], [5.719, 4.147, 9.679], [8.435, 2.931, 7.01], [2.834, 9.194, 9.361], [5.263, 2.428, 11.656], [2.932, 6.124, 11.532], [4.133, 1.39, 11.13], [1.352, 7.004, 6.262], [7.817, 1.752, 6.025], [5.42, 7.312, 5.174], [9.778, 3.491, 6.31], [0.376, 8.784, 10.111], [3.579, 0.453, 5.819], [9.247, 0.197, 12.464], [2.006, 3.444, 6.199], [3.948, 8.834, 10.471], [9.753, 10.49, 5.668], [1.272, 7.04, 7.895], [3.423, 7.73, 11.564], [5.799, 8.831, 5.741], [6.908, 9.744, 12.558], [2.869, 7.014, 5.713], [1.514, 10.405, 12.957], [7.788, 0.97, 8.791], [6.238, 1.427, 8.58], [0.658, 9.84, 6.164], [8.184, 4.43, 10.209], [2.009, 0.063, 5.609], [10.083, 6.41, 9.894], [0.725, 9.852, 7.773], [7.902, 0.465, 10.291], [4.385, 10.25, 11.252], [3.978, 0.544, 7.397], [3.627, 3.347, 6.022], [8.096, 4.282, 11.865], [1.286, 0.6, 10.186], [5.976, 8.555, 7.334], [4.214, 4.76, 5.423], [7.401, 4.099, 7.533], [2.142, 5.979, 12.905], [6.66, 1.077, 15.633], [3.838, 1.783, 9.612], [9.534, 1.739, 12.924], [0.913, 5.949, 9.057], [8.105, 9.984, 11.539], [4.062, 4.957, 11.527], [1.31, 9.752, 9.276], [8.379, 2.739, 12.35], [4.566, 9.791, 5.258], [4.319, 6.324, 5.918], [0.366, 2.186, 12.04], [2.11, 5.888, 10.146], [6.772, 4.25, 22.294], [9.359, 2.497, 23.392], [4.109, 9.499, 23.385], [9.789, 7.124, 16.498], [9.361, 9.496, 23.39], [8.212, 0.75, 23.818], [5.363, 5.998, 21.809], [2.641, 5.999, 22.005], [1.525, 4.25, 22.296], [5.118, 5.757, 19.733], [4.046, 4.092, 19.545], [10.456, 2.45, 19.615], [9.358, 5.996, 23.392], [5.403, 4.253, 23.769], [7.957, 6.703, 15.852], [6.538, 4.191, 20.156], [0.152, 7.752, 23.758], [1.273, 0.67, 20.176], [6.643, 9.321, 18.164], [1.525, 7.75, 22.289], [4.026, 0.839, 19.847], [8.211, 4.25, 23.82], [10.392, 7.543, 12.401], [0.152, 4.245, 23.766], [8.996, 5.978, 18.201], [1.229, 4.343, 20.012], [2.427, 7.868, 17.93], [2.527, 0.6, 18.357], [2.93, 7.625, 16.037], [6.774, 7.745, 22.29], [9.219, 8.728, 17.81], [2.638, 2.502, 22.008], [6.494, 5.962, 18.242], [4.223, 1.502, 14.653], [6.193, 7.738, 20.175], [0.114, 2.492, 21.81], [5.214, 2.439, 19.568], [7.893, 5.996, 21.998], [3.827, 6.447, 18.375], [5.36, 2.508, 21.809], [6.776, 0.75, 22.29], [2.638, 9.5, 21.997], [10.387, 9.418, 19.703], [5.401, 0.751, 23.757], [5.202, 2.476, 16.126], [5.351, 9.71, 19.704], [8.212, 7.743, 23.818], [6.519, 2.721, 17.93], [7.888, 2.501, 22.004], [2.962, 7.753, 23.816], [6.553, 0.825, 20.108], [4.109, 2.501, 23.395], [1.298, 7.672, 20.141], [1.523, 0.749, 22.291], [1.178, 9.468, 18.19], [2.962, 0.748, 23.816], [9.227, 4.216, 20.064], [0.111, 9.501, 21.805], [5.403, 7.75, 23.761], [7.718, 7.66, 18.729], [7.922, 4.224, 18.584], [2.961, 4.253, 23.826], [4.11, 6.0, 23.394], [0.005, 5.978, 19.733], [5.361, 9.495, 21.802], [4.015, 2.1, 17.667], [9.189, 2.811, 17.949], [9.111, 7.742, 20.161], [0.118, 5.995, 21.811], [2.408, 0.194, 16.391], [0.152, 0.745, 23.764], [7.885, 9.497, 22.008], [1.365, 2.294, 18.19], [0.398, 6.152, 15.169], [1.91, 3.493, 15.434], [9.35, 0.638, 19.449], [9.865, 8.531, 15.032], [3.795, 9.234, 18.54], [8.955, 5.288, 12.748], [0.944, 6.391, 17.864], [10.033, 1.975, 14.421], [8.147, 0.679, 17.449], [0.588, 4.445, 13.824], [8.15, 7.572, 13.72], [4.849, 4.406, 15.996], [5.908, 8.273, 14.675], [5.625, 10.328, 14.198], [1.962, 1.411, 14.836], [5.254, 6.679, 16.151], [2.477, 4.245, 17.576], [6.521, 4.617, 12.197], [1.471, 8.111, 14.056]]}, "structure_after_r2SCAN": {"cell_angstrom": [10.5, 10.5, 29.0], "elements": "Si O Si O O Si Si O Si O O O O Si O Si O O O O Si O Si O O Si Si Si O O O O Si O O Si O O O Si O O O Si O Si O O O O O O O Si Si O O O O O O O Si Si Si O Si O O Si O O Hf Hf Hf Hf Hf O O O Hf Hf O Hf Hf O O O O O O Hf O O O O O O Hf Hf O Hf O O O O O O Hf O O O Hf O Hf O Hf Hf O O O O O Hf O Hf O O O O O Hf Hf O Hf Hf O O O O O O O O O O O O O O O O O Pr Pr Pr O O Gd Gd Pr Pr O Pr", "tags": "11110010100100000000010111100001010100101010001010110011000111111111001122212222211122112112121211111212111212122212112122121212122112212111212211111111111111111111", "positions_angstrom": [[7.033, 4.745, 9.002], [2.56, 1.829, 11.86], [1.196, 0.947, 11.626], [8.555, 8.55, 10.44], [0.617, 8.298, 5.666], [5.634, 7.336, 8.347], [5.25, 4.148, 11.273], [6.863, 6.361, 8.796], [9.923, 7.697, 10.754], [8.092, 10.269, 7.742], [0.619, 5.64, 5.802], [5.15, 8.092, 9.7], [3.835, 1.949, 5.176], [0.667, 4.243, 6.632], [4.625, 6.351, 7.521], [8.202, 0.136, 6.148], [4.425, 3.103, 7.417], [7.179, 9.641, 5.336], [0.771, 4.534, 8.23], [8.822, 2.155, 8.377], [4.677, 1.736, 8.256], [5.631, 4.208, 9.681], [8.435, 2.931, 7.01], [2.916, 9.291, 9.256], [5.007, 2.585, 11.712], [2.864, 6.264, 11.516], [3.963, 1.475, 11.16], [1.352, 7.004, 6.262], [7.817, 1.752, 6.025], [5.42, 7.312, 5.174], [9.778, 3.491, 6.31], [0.682, 8.55, 10.185], [3.579, 0.453, 5.819], [8.935, 0.023, 12.465], [2.006, 3.444, 6.199], [3.954, 8.903, 10.417], [9.753, 10.49, 5.668], [1.272, 7.04, 7.895], [3.393, 7.854, 11.543], [5.799, 8.831, 5.741], [6.81, 9.118, 12.282], [2.869, 7.014, 5.713], [1.198, 10.322, 12.772], [7.788, 0.97, 8.791], [6.238, 1.427, 8.58], [0.658, 9.84, 6.164], [8.125, 4.296, 10.127], [2.009, 0.063, 5.609], [10.041, 6.344, 9.826], [0.725, 9.852, 7.773], [7.744, 0.477, 10.308], [4.329, 10.317, 11.278], [3.978, 0.544, 7.397], [3.627, 3.347, 6.022], [8.024, 4.066, 11.754], [1.143, 0.546, 10.065], [5.976, 8.555, 7.334], [4.214, 4.76, 5.423], [7.401, 4.099, 7.533], [1.942, 6.062, 12.788], [6.141, 0.107, 15.245], [3.813, 1.778, 9.6], [9.249, 1.584, 12.774], [0.911, 5.945, 9.046], [7.972, 9.773, 11.382], [4.069, 5.176, 11.591], [1.334, 9.672, 9.247], [8.024, 2.514, 12.231], [4.566, 9.791, 5.258], [4.319, 6.324, 5.918], [0.017, 2.065, 11.794], [2.134, 5.925, 10.102], [6.111, 3.039, 21.843], [8.698, 1.286, 22.942], [3.448, 8.288, 22.935], [9.195, 6.321, 16.211], [8.7, 8.286, 22.939], [7.552, -0.46, 23.367], [4.702, 4.787, 21.359], [1.98, 4.788, 21.554], [0.864, 3.039, 21.846], [4.55, 4.584, 19.306], [3.458, 2.919, 19.25], [9.79, 1.257, 19.142], [8.698, 4.785, 22.941], [4.742, 3.042, 23.318], [7.391, 5.945, 15.562], [5.951, 3.032, 19.711], [-0.508, 6.541, 23.308], [0.673, -0.561, 19.679], [5.862, 8.066, 17.698], [0.865, 6.54, 21.838], [3.388, -0.302, 19.278], [7.55, 3.039, 23.37], [9.932, 7.509, 12.339], [-0.509, 3.034, 23.316], [8.366, 4.871, 17.751], [0.568, 3.129, 19.61], [1.825, 6.634, 17.546], [1.864, -0.592, 17.863], [2.497, 6.661, 15.727], [6.114, 6.534, 21.84], [8.482, 7.754, 17.592], [1.977, 1.291, 21.558], [5.878, 4.802, 17.793], [3.716, 0.671, 14.254], [5.561, 6.535, 19.747], [-0.547, 1.281, 21.36], [4.588, 1.273, 19.137], [7.232, 4.785, 21.548], [3.198, 5.232, 18.015], [4.699, 1.297, 21.358], [6.115, -0.461, 21.84], [1.977, 8.29, 21.546], [9.764, 8.25, 19.268], [4.741, -0.46, 23.307], [4.761, 1.554, 15.707], [4.659, 8.517, 19.272], [7.551, 6.532, 23.367], [5.885, 1.574, 17.568], [7.227, 1.291, 21.553], [2.301, 6.543, 23.365], [5.895, -0.398, 19.63], [3.448, 1.29, 22.944], [0.64, 6.509, 19.718], [0.862, -0.461, 21.84], [0.501, 8.221, 17.649], [2.301, -0.463, 23.366], [8.599, 3.05, 19.572], [-0.55, 8.29, 21.354], [4.742, 6.539, 23.311], [7.05, 6.48, 18.314], [7.3, 3.078, 18.105], [2.301, 3.042, 23.375], [3.45, 4.79, 22.944], [-0.69, 4.822, 19.306], [4.7, 8.285, 21.351], [3.349, 1.115, 17.133], [8.507, 1.586, 17.532], [8.474, 6.51, 19.737], [-0.543, 4.784, 21.361], [1.751, -0.943, 15.85], [-0.509, -0.466, 23.314], [7.224, 8.286, 21.558], [0.674, 1.067, 17.648], [-0.044, 5.756, 14.848], [1.784, 3.074, 15.2], [8.731, -0.513, 19.115], [9.177, 7.967, 15.012], [3.036, 8.057, 18.247], [9.046, 4.918, 12.602], [0.327, 5.191, 17.503], [9.868, 1.897, 14.209], [7.394, -0.533, 17.162], [0.691, 4.16, 13.527], [7.729, 6.973, 13.438], [4.925, 3.44, 15.365], [5.442, 7.391, 14.169], [5.115, 9.458, 13.69], [1.511, 0.927, 14.803], [4.784, 5.697, 15.636], [1.861, 3.135, 17.51], [6.527, 4.684, 12.132], [0.911, 7.878, 14.188]]}, "notes_on_the_results": {"known_limit": "Where our DFT code holds a lanthanide's 4f shell in the core, it uses pslibrary's PAW files with an added f projector. That projector was set by agreement with VASP, so a repeat in VASP isn't wholly independent. "}, "run_times": ["melt and quench of 2 cells with the learned potential PET-MAD, 64 runs (164 atoms): 1,934 to 5,823 s each on 4 vCPUs (AMD EPYC, Intel Xeon).", "r²SCAN relaxation in VASP, 128 runs (164 atoms): 898 to 4,539 s each on 16 vCPUs (AMD EPYC, Intel Xeon).", "HSE06 single point in VASP, 4 runs (164 atoms): 1,324 to 2,390 s each on 16 vCPUs (AMD EPYC, Intel Xeon)."]}